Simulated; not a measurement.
{"formula": "ScInF4", "space_group": "C2/c", "property": "band gap", "method": {"name": "HSE06, without phonons or spin–orbit coupling, but for the values that name the coupling", "program": "dft", "known_error": "In our tests on 31 oxides and halides of Zn, Cd, Ga, In, Ge, Sn or Sb, HSE06's gap was nearly always narrower than the measured one, by 0.55 eV on average."}, "notes": ["Coordinates of k are in the reciprocal axes of the conventional cell."], "structure": {"cell": {"a": 13.426, "b": 5.235, "c": 5.733, "beta": 106.05}, "sites": [["Sc", "4c", 0.25, 0.25, 0], ["In", "4e", 0, 0.2521, 0.25], ["F", "8f", 0.1078, 0.1024, 0.9403], ["F", "8f", 0.2084, 0.4564, 0.6865]], "relaxed_in": "r²SCAN", "starting_structure": "a calculated one from the Alexandria database"}, "values": {"band_gap_eV": 3.67, "gap_type": "indirect", "valence_top_at": "Γ", "conduction_bottom_at": "zone-boundary point k = (1, 0, 0)", "least_direct_gap_eV": 3.78, "least_direct_gap_at": "zone-boundary point k = (1, 0, 0)", "band_gap_with_spin_orbit_eV": 3.66}, "ground_state": {"method": "r²SCAN", "program": "dft", "energy_above_hull_meV_per_atom": 16, "band_gap_eV": 2.98, "magnetic_order": "none"}, "notes_on_the_results": {"notes": ["The gap with spin–orbit coupling is HSE06's, less the 0.01 eV that the coupling takes from the gap in r²SCAN on this structure."]}, "run_times": {"this_property": ["HSE06 single point with band energies (12 atoms, 48 k-points, bands at 3 k-points): 20 s on 16 vCPUs (AMD EPYC).", "r²SCAN+SOC single point with band energies (12 atoms, 48 k-points, with a search for the band edges over many further k-points): 14 s on 16 vCPUs (AMD EPYC).", "Together these used 9.1 vCPU-minutes.", "Of these, the runs added for a study of the band edges with spin–orbit coupling (methods run: r²SCAN+SOC) used 3.7 vCPU-minutes.", "A calculation may also rest on runs that weren't added for it."]}}